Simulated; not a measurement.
{"formula": "Rb4Hf3S14", "space_group": "C2/c", "property": "relaxed structure and formation energy", "method": {"name": "r²SCAN+rVV10", "program": "dft", "known_error": "On compounds with a large volume per atom in our tests, it missed measured formation enthalpies by 0.06 eV per atom and volumes by 1.7% on average. Its competing phases and elements may have used any of our builds. Put on one zero, their energies agreed within 0.13 meV per atom in nine of ten, but about one magnetic run in fifty ended in another state."}, "notes": ["A learned potential took the relaxation's first steps, and DFT finished it. No distortion of lower symmetry was looked for, except any that an order of spins or orbitals brings, so the crystal may be unstable against one.", "The values with spin–orbit coupling rest on a further run, with no atom moved. All the others leave it out.", "The hull is built from a list of measured and predicted phases of these elements, in the same method. Most of those were relaxed by a learned potential and then loosely by DFT, which in a few left the potential's cell as it was.", "In our tests the cohesive energies of 22 transition metals missed by 0.4 eV per atom on average, and a compound carries its elements' errors in proportion.", "A label such as Rb1 counts that element's sites, in the structure's order.", "The formation energy is relative to bcc Rb, hcp Hf and orthorhombic S₈.", "Our list of phases has no other structure of this formula, so none was compared.", "The gap in r²SCAN+rVV10 is typically 20 to 30% too narrow, by our tests."], "structure": {"cell": {"a": 21.517, "b": 8.192, "c": 13.322, "beta": 111.12}, "sites": [["Rb", "8f", 0.0638, 0.2417, 0.1458], ["Rb", "8f", 0.2051, 0.3196, 0.6106], ["Hf", "4e", 0, 0.7381, 0.25], ["Hf", "8f", 0.1681, 0.2494, 0.9119], ["S", "8f", 0.0428, 0.344, 0.6017], ["S", "8f", 0.0675, 0.0759, 0.9183], ["S", "8f", 0.0847, 0.4886, 0.8689], ["S", "8f", 0.098, 0.1591, 0.7035], ["S", "8f", 0.1436, 0.0584, 0.3935], ["S", "8f", 0.1702, 0.4759, 0.3313], ["S", "8f", 0.219, 0.2861, 0.1054]], "relaxed_in": "r²SCAN+rVV10", "before_relaxation": {"source": "a measured one from the Crystallography Open Database", "space_group": "C2/c", "cell": {"a": 21.643, "b": 8.185, "c": 13.331, "beta": 111.76}, "sites": [["Rb", "8f", 0.064, 0.2374, 0.145], ["Rb", "8f", 0.204, 0.317, 0.6101], ["Hf", "4e", 0, 0.7347, 0.25], ["Hf", "8f", 0.1681, 0.2505, 0.9118], ["S", "8f", 0.0411, 0.3514, 0.602], ["S", "8f", 0.068, 0.0773, 0.9173], ["S", "8f", 0.0857, 0.491, 0.8696], ["S", "8f", 0.0965, 0.1647, 0.7021], ["S", "8f", 0.1438, 0.056, 0.3931], ["S", "8f", 0.1701, 0.4749, 0.3308], ["S", "8f", 0.2201, 0.288, 0.1057]]}}, "values": {"formation_energy_eV_per_atom": -1.295, "energy_above_hull_meV_per_atom": 0, "cohesive_energy_eV_per_atom": 4.46, "band_gap_eV": 2.17, "gap_is_direct": false, "least_direct_gap_eV": 2.19, "density_g_per_cm3": 4.02, "volume_Å3_per_atom": 26.08, "magnetic_order": "none", "formation_energy_with_spin_orbit_eV_per_atom": -1.293, "band_gap_with_spin_orbit_eV": 2.17, "least_direct_gap_with_spin_orbit_eV": 2.19, "dimensions_of_bonding": 3, "is_polar": false, "nearest_neighbours_Å": {"S–S": 2.09, "Hf–S": 2.43, "Rb–S": 3.25}, "neighbours": {"Rb1 and Rb2": "10 S at 3.25 to 3.83 Å [more S from 4.37 Å]", "Hf1": "8 S (4 at 2.55, 2 at 2.67 and 2 at 2.68 Å)", "Hf2": "7 S at 2.43 to 2.74 Å", "S1 and S5": "1 S at 2.09 Å, 1 Hf at 2.55 to 2.57 Å (S–S–Hf 66 to 67°) and 3 Rb at 3.37 to 3.46 Å", "S2 and S4": "1 S at 2.09 Å, 2 Hf at 2.55 to 2.74 Å and 2 Rb at 3.26 to 3.71 Å", "S3": "1 S at 2.09 Å, 2 Hf at 2.58 and 2.68 Å and 3 Rb (1 at 3.60, 1 at 3.68 and 1 at 3.83 Å)", "S6": "1 S at 2.09 Å, 1 Hf at 2.50 Å (S–S–Hf 68°) and 4 Rb at 3.31 to 3.75 Å", "S7": "2 Hf at 2.43 and 2.54 Å (88° apart) and 3 Rb (1 at 3.25, 1 at 3.59 and 1 at 3.64 Å)"}, "shortest_distances_of_other_pairs_Å": {"Hf–Hf": 3.46}, "lowest_mixture_of_other_formulas": [{"formula": "Rb2HfS4", "space_group": "Pbca", "share_of_atoms": 0.417, "formation_energy_eV_per_atom": -1.521, "structure_is_from": "the Materials Project"}, {"formula": "HfS3", "space_group": "P2_1/m", "share_of_atoms": 0.333, "formation_energy_eV_per_atom": -1.393, "structure_is_from": "the Materials Project"}, {"formula": "Rb2S5", "space_group": "P2_12_12_1", "share_of_atoms": 0.25, "formation_energy_eV_per_atom": -0.74, "structure_is_from": "the Materials Project"}], "energy_above_that_mixture_meV_per_atom": -11}, "measured": ["Measured at 153 K: a = 21.643 Å, b = 8.185 Å, c = 13.331 Å and β = 111.76° (Huang and Ibers, Inorganic Chemistry, 2001; COD 4319608). The relaxed volume is 0.1% smaller. In the measured cell, the relaxed fractional coordinates put every atom within 0.08 Å of its measured place.", "Measured: volume 26.11 Å³/atom (153 K, diffraction)."], "notes_on_the_results": {"notes": ["Through its 8 S, Hf1 shares faces with 2 Hf. Through its 7 S, Hf2 shares a face with 1 Hf, and an edge with 1 Hf. That count leaves out Rb.", "The relaxed crystal is itself among the listed phases, one from the Materials Project, and the Materials Project or the COD lists a sample in its space group.", "No moments survive from a start with parallel spins.", "The band gap is indirect, from Γ to the zone-boundary point k = (0.5, 0.5, −0.5). The least direct gap lies at Γ. Here k is in the reciprocal axes of the conventional cell."]}, "run_times": {"relaxation_and_ground_state": ["The learned potential PET-MAD, first guess at the structure, which DFT may not use (42 atoms): 10 s on 4 vCPUs (Intel Xeon).", "r²SCAN+rVV10 single point (42 atoms, 12 k-points, spin-polarised): 3 s on one H100 GPU.", "r²SCAN+rVV10 single point (42 atoms, 36 k-points): 25 s on 16 vCPUs (Intel Xeon).", "r²SCAN+rVV10 single point (42 atoms, 9 k-points): 19 s on 4 vCPUs (AMD EPYC 9R45).", "r²SCAN+rVV10 relaxation (42 atoms, 12 k-points, 9 steps): 32 s on 16 vCPUs (AMD EPYC).", "r²SCAN+rVV10 single point with band energies (42 atoms, 12 k-points, bands at 43 k-points): 45 s on 16 vCPUs (Intel Xeon).", "r²SCAN+rVV10 single point with band energies (42 atoms, 12 k-points, bands at 28 k-points): 60 s on 4 vCPUs (Intel Xeon 6975P-C).", "r²SCAN+rVV10+SOC single point with band energies (42 atoms, 9 k-points, bands at 10 k-points): 36 s on 16 vCPUs (AMD EPYC).", "Together these used 43 vCPU-minutes and 3 s of an H100."]}}